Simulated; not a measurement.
{"formula": "Bi2S3", "space_group": "Pnma", "property": "how the gap and the moments change with volume and pressure", "method": {"name": "a calculation under pressure, starting from the crystal as relaxed in vdW-DF2", "program": "VASP 6.6.1", "run_in": "vdW-DF2", "as_run": ["VASP calculated the response to pressure, in vdW-DF2."], "in_general": "The crystal is held at 2% less and more volume, or 1% if its gap is narrow, with its shape and atoms relaxed, in the ground state's own method and magnetic order. The gap is that method's own, and not a hybrid's. No slope counts where the two sides differ widely, as when another band edge or spin state takes over. Our DFT code or VASP gives each cell's forces, stress, moments and levels. Our DFT code relaxes the atoms, and our own scripts do so for VASP, whose stress they correct for its cutoff. They also choose the cells and take differences."}, "notes": ["These calculations were built for searches that have targets. A number that is said to meet or count for no target, or not to be judged, is one that we don't rely on."], "values": {"gap's_slope_with_the_logarithm_of_the_volume_in_eV": null, "gap's_slope_with_pressure_in_meV_per_GPa": null, "least_direct_gap's_slope_with_the_logarithm_of_the_volume_in_eV": -0.62, "growth_of_the_moments_for_1%_more_volume_in_%": null, "bulk_modulus_under_hydrostatic_pressure_in_GPa": 21}, "structure": {"cell": {"a": 12.056, "b": 4.149, "c": 11.577}, "sites": [["Bi", "4c", 0.0201, 0.25, 0.1715], ["Bi", "4c", 0.3471, 0.25, 0.9635], ["S", "4c", 0.0495, 0.25, 0.6296], ["S", "4c", 0.2103, 0.25, 0.3091], ["S", "4c", 0.3796, 0.25, 0.5556]], "relaxed_in": "vdW-DF2", "starting_structure": "a measured one from the Crystallography Open Database"}, "notes_on_the_results": {"notes": ["VASP calculated the response to pressure, in vdW-DF2.", "Under pressure: with 2% less and more volume (steps of 0.02 in ln V), and the shape and atoms relaxed, the pressure changes by +0.46 and −0.39 GPa, which is a bulk modulus of 21.2 GPa. Each 1% of volume changes a by 0.71%, b by 0.10% and c by 0.20%.", "The vdW-DF2 gap changes by +2 meV when squeezed and by −10 meV when stretched. Those make no single slope, as the top of the valence bands moves to another k-point when stretched. The squeezed side alone gives a dE/d ln V of −0.09 eV and the stretched side −0.51, and neither counts for a target.", "The least direct gap changes by +9 meV when squeezed and by −15 meV when stretched, so its dE/d ln V is −0.62 eV and its dE/dP is 29.4 meV per GPa."]}, "run_times": {"this_calculation": ["The learned potential PET-OMat, finite-difference Hessian to precondition DFT's relaxation, 8 runs (20 atoms): 10 to 11 s each on 4 vCPUs (AMD EPYC), summing to 85 s.", "VASP, vdW-DF2 relaxation in a fixed cell, 8 runs (20 atoms, 84 k-points): from 5.4 min (2 steps) to 30 min (3 steps) on 32 vCPUs, summing to 1.8 h.", "VASP, vdW-DF2 single point with band energies, 3 runs (20 atoms, 20 k-points, bands at 18 k-points): 2.4 to 3.4 min each on 32 vCPUs, summing to 9.0 min.", "Together these used 64 vCPU-hours."]}}